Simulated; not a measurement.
{"step": "RhCp(CO)2* → RhCp(CO)* + CO*", "covered_by": "(Cp)*, 2 in the cell, or 1.3 a nm²", "abbreviations": {"Cp": "cyclopentadienyl, C5H5"}, "face": "Rh(111)", "about": "Part of a network of reactions for the thermal atomic layer deposition of Rh on itself. The slab was cut from the crystal at rev-vdW-DF2's lattice (a = 3.811 Å), and is 6.6 Å thick, with its lowest 50% of atoms held. In rev-vdW-DF2's tests of this slab with Cl, CO and an adatom, a finer k-mesh than the energies' moved an energy of adsorption by up to 0.01 eV (0.6%), a wider cell (where the site was the same) by 0.04 eV (2.1%), and more held layers by 0.06 eV (3.0%), where the percentages are of those energies' mean size. The clean slab has no moment in rev-vdW-DF2, but r²SCAN+rVV10 has a magnetic state that is 3 meV an atom lower, which isn't used.", "method": "Plane-wave PAW DFT in our DFT code. rev-vdW-DF2 made the structures and vibrations, from starts that learned potentials proposed, and r²SCAN+rVV10, optB88-vdW and RPBE are single points on those structures. optB88-vdW is close kin to rev-vdW-DF2, so their agreement shows little. RPBE has no dispersion, so it binds large fragments too weakly, to the slab and to each other. A star marks what is adsorbed. Energies are electronic, with no zero-point energy unless they say so. PET-MAD ran with D3 dispersion. The slab is Rh100, with its lowest 50 atoms held, in a cell of 1.57 nm² by 25 Å, with a dipole correction. Its k-mesh is 2×2 shifted for structures and 3×3 for energies, which are extrapolated from a Gaussian smearing of 0.2 eV. Each energy had a search for lower electronic states. rev-vdW-DF2's also tested for a magnet, and the other methods have spin only where it found one. In a bond or a structure the slab's atoms are marked (s) and the layer's (l), and z is from the slab's highest atom under the layer alone. Atoms count as bonded within 1.22 times the sum of their covalent radii plus 0.1 Å, and hollows of different stacking aren't told apart. Wavenumbers are with the slab held still, so by the reduced mass the stretch of a bond to one of its atoms is too low, by up to about half where that atom is much the lighter. The layer is held still too, so the stretch of a heavy atom's bond to one of its light atoms can be several times too low. The layer's copies are spectators, and whatever the equation names is added to them. Every structure has that same count, which stay whole on the slab but are arranged anew, and its energy is taken against the layer alone, as its own search arranged it, which needn't be the lowest way. What is added can squeeze the spectators into the rest of a small cell, which can cost more than on a wide face at this coverage. Only a metal atom that is added, bare or in a complex, may bond to spectators, and not if one of its ligands is their like. Any other bond to one counts as another species, and so as another step. Whether such a layer would form, or last at a process's temperature, isn't tested here. Each reactant and product is at its lowest found, in a cell of its own with the whole layer. But RhCp(CO)2* was sought by landing the free molecule, so a lower form may lie behind a barrier. A path may pass through such a form, and the values still count from the given one.", "the_layer_alone_in_rev-vdW-DF2": {"copies_by_their_bonds": {"C to 1 Rh (×5)": 2}}, "search": "The learned potential PET-MAD began 18 scans and 40 guesses with the bonds half made, tried tops in 64 further arrangements of the spectators, and refined the lowest. DFT tried 3 of its lowest paths, and a lower one may exist. Moves between sites, of the spectators too, are taken to be faster than the step.", "known_errors": ["Against 15 barriers of small molecules on Ru, Rh, Ir and NiAl, derived from measurements (three are those of functionals that match molecular beams, one of them RPBE), the mean absolute error was 0.41 eV (46% of the mean size) in rev-vdW-DF2, 0.50 (55%) in r²SCAN+rVV10, 0.35 (39%) in optB88-vdW and 0.16 (18%) in RPBE. On average rev-vdW-DF2 put the 7 from the gas 0.56 eV (77%) too low, the 5 splittings on the surface 0.29 eV (31%) too low and the 3 recombinations 0.28 eV (22%) too high. In rev-vdW-DF2, 29 differences between them of over 0.2 eV (0.87 on average) were 58% off, and 86% had the right sign. So rev-vdW-DF2 missed our pass mark (0.2 eV and 25%, with differences under 50% off and 85% right in sign). RPBE met it. Trends between faces are barely tested. No measured case had a halogen, a precursor or a large ligand, or was on Mo or a silicide.", "In all 26 whole reactions that were checked against tabulated enthalpies (of metal halides, carbonyls and RuO₄), all four methods put the way from the gaseous precursor to the film too far uphill, by a mean 1.6 to 1.9 eV a molecule (47% to 57% of the mean size). Their spread doesn't show this error, and how it's shared among the steps is unknown.", "That check is of clean faces. Among spectators only two values were checked, water's binding among O on Ru and CO's barrier to burning among O on Rh (with 0.44 of a layer, against the measured 0.5), and the mean absolute error was 0.18 eV (20% of the mean size) in rev-vdW-DF2, 0.33 (37%) in r²SCAN+rVV10, 0.18 (21%) in optB88-vdW and 0.27 (30%) in RPBE. These are too few for a pass.", "A lower arrangement may exist. A fragment that is no step's reactant has seldom had such a start.", "Of 161 random states and tops on covered faces, a search twice as long from another seed found one lower by over 0.1 eV for 29 (18%), by 1.12 eV at most, and only a higher one for 25. It found one for 1 of the 2 that had none.", "In 14 random cases with no spin in the narrower cells, VASP's r²SCAN+rVV10 gave the saddles' heights over their two ends within 0.008 eV of this program's on average (1.0% of their mean size), and 0.04 eV at worst."], "outcome": "The top is a saddle that was converged on DFT's forces, with a negative curvature along its mode. DFT relaxations from its two sides gave the structures before and after it. Those could stop at 0.05 eV/Å, so either may be a shelf and no true minimum.", "top_above_the_reactants_eV": {"covered": {"rev-vdW-DF2": 0.12, "r²SCAN+rVV10": 0.11, "optB88-vdW": 0.12, "RPBE": 0.09, "range": "0.03 eV, 27% of their mean size (0.01 eV without RPBE)"}}, "top_above_the_free_molecule_eV": {"covered": {"rev-vdW-DF2": -3.12, "r²SCAN+rVV10": -3.6, "optB88-vdW": -3.16, "RPBE": -1.24, "range": "2.36 eV, 85% of their mean size (0.48 eV without RPBE)", "signs": "agree"}, "clean": {"rev-vdW-DF2": -3.12, "r²SCAN+rVV10": -3.6, "optB88-vdW": -3.13, "RPBE": -1.39}}, "rise_of_the_top_from_the_clean_face_eV": {"rev-vdW-DF2": 0.01, "r²SCAN+rVV10": 0.0, "optB88-vdW": -0.04, "RPBE": 0.15, "range": "0.19 eV, of values near zero (0.05 eV without RPBE)", "signs": "differ, but only by RPBE's"}, "entrance": "PET-MAD pressed the molecule through the layer onto the slab and lifted it off in several ways, and DFT relaxed only the highest point of the lowest one or two, with the height of its centre held and springs that keep its bonds from stretching far, which can raise it. A point whose layer then moved by over 0.8 Å is passed over, so the easiest way in may be lower. It lay 4.4 Å from the slab, and at -0.25 eV against the free molecule in rev-vdW-DF2. So no clear barrier over the gas was seen, but the potential may hide one further in.", "rates": {"about": "By transition-state theory, at kT/h over the highest in free energy of the top and the two sides, with no tunnelling, diffusion or count of equivalent paths. Where two fragments meet, a constant is per site, and is to be multiplied by both coverages. The adsorbate's atoms vibrate harmonically on a rigid slab, with imaginary modes and those under 50 cm⁻¹ raised to that, which understates the entropy of what is loosely bound. They leave out the layer's own vibrations and the entropy of its arrangements. The products apart have no energy here, so no rise to them is counted.", "°C": [200, 300, 400], "forward": {"rev-vdW-DF2_zero_point_change_to_the_top_eV": -0.01, "rev-vdW-DF2_prefactor_over_the_top_at_300_°C_per_s": "6.7e+12", "log10_rate_constant_per_s": {"rev-vdW-DF2": [11.7, 11.9, 12.0], "r²SCAN+rVV10": [11.8, 12.0, 12.1], "optB88-vdW": [11.7, 11.9, 12.1], "RPBE": [12.0, 12.2, 12.3], "range": [0.3, 0.3, 0.3], "range_without_RPBE": [0.1, 0.1, 0.1]}}, "from_the_gas": {"about": "Of an ideal gas that is trapped at every collision, and then either leaves or takes this step, on 15 sites a nm². It assumes a free way to where the path begins, which may be a ready hole in the layer, so the real chance may be orders of magnitude lower.", "collisions_per_site_and_s_at_10_Pa": [5400.0, 4900.0, 4500.0], "log10_chance_per_collision_if_the_way_in_is_free": {"rev-vdW-DF2": [0.0, 0.0, 0.0], "r²SCAN+rVV10": [0.0, 0.0, 0.0], "optB88-vdW": [0.0, 0.0, 0.0], "RPBE": [0.0, 0.0, 0.0], "range": [0.0, 0.0, 0.0], "range_without_RPBE": [0.0, 0.0, 0.0]}}}, "in_rev-vdW-DF2": {"apart": {"RhCp(CO)2*": "Rh to 3 Rh; C to 1 Rh (×2)"}, "along_the_path": {"before": {"eV_against_the_top_on_the_structures_mesh": -0.11, "parting_Rh1–C12_Å": 2.07, "bonded": "Rh to 3 Rh; C to 1 Rh (×2)"}, "top": {"eV_against_the_top_on_the_structures_mesh": 0.0, "parting_Rh1–C12_Å": 2.58, "bonded": "Rh to 3 Rh; C to 1 Rh (×2)"}, "after": {"eV_against_the_top_on_the_structures_mesh": -0.58, "parting_Rh1–C12_Å": 3.57, "bonded": "Rh to 3 Rh; C to 3 Rh; C to 1 Rh"}}, "at_the_top": {"bonds_to_the_slab_Å": {"Rh1–Rh(s)": [2.58, 2.68, 2.78], "C12–Rh(s)": [1.84], "C14–Rh(s)": [1.94]}, "own_bonds_Å": {"Rh1–C2": 2.26, "Rh1–C4": 2.22, "C2–C4": 1.43, "Rh1–C6": 2.23, "C4–C6": 1.44, "Rh1–C8": 2.27, "C6–C8": 1.43, "Rh1–C10": 2.26, "C2–C10": 1.43, "C8–C10": 1.43, "C12–O13": 1.17, "Rh1–C14": 2.03, "C14–O15": 1.19}, "bader_charge_e": -0.24, "bader_charges_e": {"Rh1": 0.39, "C2": -0.07, "C4": -0.07, "C6": -0.08, "C8": -0.09, "C10": -0.08, "C12": 0.86, "O13": -1.14, "C14": 0.79, "O15": -1.14}, "work_function_eV": {"the_layer_alone": 4.38, "with_it": 4.14}, "wavenumbers_cm-1": "122i 41 46 63 65 85 105 125 144 228 257 292 302 314 386 392 430 458 503 544 552 773 787 799 802 826 885 893 986 993 1032 1038 1102 1241 1319 1327 1394 1408 1732 1860 3110 3125 3142 3147 3161", "to_the_nearest_spectators_Å": ["O15–H(l) 2.37", "H9–H(l) 2.56"], "structure_Å": "Rh1 0.00 0.00 2.09; C2 0.13 -0.26 4.33; H3 -0.60 -0.86 4.88; C4 0.01 1.12 4.01; H5 -0.82 1.77 4.27; C6 1.17 1.50 3.25; H7 1.37 2.50 2.84; C8 2.00 0.35 3.11; H9 2.95 0.30 2.57; C10 1.34 -0.74 3.74; H11 1.70 -1.77 3.77; C12 -0.49 -2.52 1.82; O13 -0.69 -3.09 2.83; C14 -2.00 0.32 1.91; O15 -2.88 0.41 2.71; Rh(s) -0.23 -1.93 0.10; Rh(s) -1.63 0.47 0.01; Rh(s) 1.13 0.44 -0.19; H(l) -4.51 -1.28 2.44; H(l) 5.22 1.47 2.46"}}, "doubts": ["Some of these results are doubtful; see the notes after them."], "notes_on_the_results": {"doubts": ["On PET-MAD 11 of 56 starts of RhCp(CO)2* broke up, so it may split where it reaches the slab, as most of those starts put it in a ready hole in the layer. Its state is only the lowest that stayed whole."]}, "run_times": ["a search for a fragment's layers with the learned potential PET-MAD (160 atoms): 1,438 s on 16 vCPUs (AMD EPYC).", "anneals by molecular dynamics, and relaxations with a learned potential, and not DFT (120 atoms): 133 s on one shared H100.", "relaxations with a learned potential, and not DFT (120 atoms): 1 s on one shared H100.", "rev-vdW-DF2 relaxation of a slab in our DFT code, 4 runs (120 atoms): 124 to 197 s each on 16 vCPUs (AMD EPYC).", "rev-vdW-DF2 single point on a slab in our DFT code, with a search for lower electronic states, 3 runs (120 to 135 atoms): 139 to 1,587 s each on 16 vCPUs (AMD EPYC, Intel Xeon).", "a search for a fragment's poses with the learned potential PET-MAD (115 atoms): 945 s on 16 vCPUs (AMD EPYC).", "a search for a step's saddles with the learned potential PET-MAD, 2 runs (115 to 135 atoms): 1,396 to 1,798 s each on 16 vCPUs (AMD EPYC, Intel Xeon).", "a search for a fragment's poses among spectators with the learned potential PET-MAD (135 atoms): 1,768 s on 16 vCPUs (AMD EPYC).", "rev-vdW-DF2 search for a saddle and its ends in our DFT code, with the learned potential PET-MAD choosing the steps (135 atoms): 3,363 s on 16 vCPUs (Intel Xeon).", "r²SCAN+rVV10 single point on a slab in our DFT code, with a search for lower electronic states, 2 runs (120 to 135 atoms): 460 to 795 s each on 16 vCPUs (AMD EPYC, Intel Xeon).", "optB88-vdW single point on a slab in our DFT code, with a search for lower electronic states, 2 runs (120 to 135 atoms): 134 to 185 s each on 16 vCPUs (AMD EPYC).", "RPBE single point on a slab in our DFT code, with a search for lower electronic states, 2 runs (120 to 135 atoms): 84 to 131 s each on 16 vCPUs (AMD EPYC, Intel Xeon).", "rev-vdW-DF2 force constants of an adsorbate by finite differences in our DFT code, 3 runs (135 atoms): 1,034 to 1,832 s each on 16 vCPUs (AMD EPYC)."]}